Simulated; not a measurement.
{"formula": "RuAl8", "space_group": "I4/mmm", "property": "relaxed structure and formation energy", "method": {"name": "r²SCAN", "program": "dft", "known_error": "On alloys and other crystals with few anions or none in our tests, it missed measured formation enthalpies by 0.05 eV per atom and volumes by 1.5% on average. Its competing phases and elements may have used any of our builds. Put on one zero, their energies agreed within 0.13 meV per atom in nine of ten, but about one magnetic run in fifty ended in another state."}, "notes": ["A learned potential took the relaxation's first steps, and DFT finished it. No distortion of lower symmetry was looked for, except any that an order of spins or orbitals brings, so the crystal may be unstable against one.", "The hull is built from a list of measured and predicted phases of these elements, in the same method. Most of those were relaxed by a learned potential and then loosely by DFT, which in a few left the potential's cell as it was.", "In our tests the cohesive energies of 22 transition metals missed by 0.4 eV per atom on average, and a compound carries its elements' errors in proportion.", "The states at the Fermi level are averaged over about 0.1 eV.", "A label such as Al1 counts that element's sites, in the structure's order.", "The formation energy is relative to hcp Ru and fcc Al.", "Our list of phases has no other structure of this formula, so none was compared."], "caution": "Some of these results are doubtful; see the notes after them.", "values": {"formation_energy_eV_per_atom": -0.175, "energy_above_hull_meV_per_atom": 94, "cohesive_energy_eV_per_atom": 4.07, "band_gap_eV": 0.0, "states_at_fermi_level_per_eV_per_atom": 0.42, "unenhanced_sommerfeld_coefficient_mJ_per_K2_per_mol_of_atoms": 0.99, "density_g_per_cm3": 3.84, "volume_Å3_per_atom": 15.23, "magnetic_order": "none", "dimensions_of_bonding": 3, "is_polar": false, "nearest_neighbours_Å": {"Al–Al": 2.68, "Ru–Al": 2.7}, "neighbours": {"Ru": "12 Al (8 at 2.70 and 4 at 2.73 Å) [cuboctahedron]", "Al1": "10 Al at 2.68 to 2.90 Å and 2 Ru at 2.70 Å [cuboctahedron]", "Al2": "11 Al at 2.73 to 2.97 Å and 1 Ru at 2.73 Å [cuboctahedron]"}, "shortest_distances_of_other_pairs_Å": {"Ru–Ru": 3.85}, "lowest_mixture_of_other_formulas": [{"formula": "RuAl6", "space_group": "Cmcm", "share_of_atoms": 0.778, "formation_energy_eV_per_atom": -0.346, "structure_is_from": "the Materials Project"}, {"formula": "Al", "share_of_atoms": 0.222}], "energy_above_that_mixture_meV_per_atom": 94}, "structure": {"cell": {"a": 8.433, "c": 3.855}, "sites": [["Ru", "2a", 0, 0, 0], ["Al", "8h", 0.3409, 0.3409, 0], ["Al", "8i", 0.3241, 0, 0]], "relaxed_in": "r²SCAN", "before_relaxation": {"source": "a calculated one from the Alexandria database", "space_group": "I4/mmm", "cell": {"a": 8.371, "c": 4.01}, "sites": [["Ru", "2a", 0, 0, 0], ["Al", "8h", 0.3405, 0.3405, 0], ["Al", "8i", 0.3245, 0, 0]]}}, "notes_on_the_results": {"notes": ["In a separate calculation of its elastic constants at 0 K, a strain lowered the structure's energy, so it came out mechanically unstable. These values are for it undistorted.", "No lower state came from starting with parallel or opposed spins."]}, "run_times": {"relaxation_and_ground_state": ["The learned potential PET-MAD, first guess at the structure, which DFT may not use (9 atoms): 12 s on 4 vCPUs (AMD EPYC).", "r²SCAN single point, 6 runs (9 atoms): from 4 s (320 k-points, light settings) to 9 s (648 k-points) on 4 vCPUs (AMD EPYC), summing to 41 s.", "r²SCAN single point, 3 runs (18 atoms, spin-polarised, light settings): from 6 s to 9 s (both of those: 160 k-points) on 16 vCPUs (AMD EPYC), summing to 22 s.", "r²SCAN relaxation (9 atoms, 320 k-points, 6 steps): 12 s on 4 vCPUs (AMD EPYC).", "r²SCAN relaxation (9 atoms, 648 k-points, 5 steps): 6 s on 16 vCPUs (AMD EPYC).", "r²SCAN single point with band energies (9 atoms, 320 k-points, bands at 159 k-points): 5 s on 16 vCPUs (AMD EPYC).", "Together these used 13 vCPU-minutes."]}}